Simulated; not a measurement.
{"formula": "BaZn(CO3)F2", "space_group": "P6_3/m", "property": "relaxed structure and formation energy", "method": {"name": "r²SCAN", "program": "dft", "known_error": "On oxides and halides in our tests, it missed measured formation enthalpies by 0.07 eV per atom and volumes by 1% on average. Its competing phases and elements may have used any of our builds. Put on one zero, their energies agreed within 0.13 meV per atom in nine of ten, but about one magnetic run in fifty ended in another state."}, "notes": ["A learned potential took the relaxation's first steps, and DFT finished it. No distortion of lower symmetry was looked for, except any that an order of spins or orbitals brings, so the crystal may be unstable against one.", "The hull is built from a list of measured and predicted phases of these elements, in the same method. Most of those were relaxed by a learned potential and then loosely by DFT, which in a few left the potential's cell as it was.", "Our list of phases has no other structure of this formula, so none was compared.", "The gap in r²SCAN is typically 20 to 30% too narrow, by our tests."], "structure": {"cell": {"a": 4.853, "c": 9.812}, "sites": [["Ba", "2b", 0, 0, 0], ["Zn", "2c", "1/3", "2/3", 0.25], ["C", "2d", "2/3", "1/3", 0.25], ["O", "6h", 0.3777, 0.1036, 0.25], ["F", "4f", "1/3", "2/3", 0.0456]], "relaxed_in": "r²SCAN", "before_relaxation": {"source": "a measured one from the Crystallography Open Database", "space_group": "P6_3/m", "cell": {"a": 4.852, "c": 9.854}, "sites": [["Ba", "2b", 0, 0, 0], ["Zn", "2c", "1/3", "2/3", 0.25], ["C", "2d", "2/3", "1/3", 0.25], ["O", "6h", 0.3759, 0.1048, 0.25], ["F", "4f", "1/3", "2/3", 0.0472]]}}, "values": {"formation_energy_eV_per_atom": -2.574, "energy_above_hull_meV_per_atom": 0, "cohesive_energy_eV_per_atom": 5.25, "band_gap_eV": 5.78, "gap_is_direct": true, "least_direct_gap_eV": 5.78, "density_g_per_cm3": 4.99, "volume_Å3_per_atom": 12.51, "magnetic_order": "none", "dimensions_of_bonding": 3, "is_polar": false, "nearest_neighbours_Å": {"C–O": 1.28, "Zn–F": 2.01, "Ba–F": 2.84}, "neighbours": {"Ba": "6 F at 2.84 Å and 6 O at 2.95 Å", "Zn": "2 F at 2.01 Å and 3 O at 2.02 Å [ZnF₂O₃ trigonal bipyramid]", "C": "3 O at 1.28 Å", "O": "1 C at 1.28 Å, 1 Zn at 2.02 Å (C–O–Zn 114°) and 2 Ba at 2.95 Å", "F": "1 Zn at 2.01 Å and 3 Ba at 2.84 Å"}, "shortest_distances_of_other_pairs_Å": {"Ba–Zn": 3.72}, "lowest_mixture_of_other_formulas": [{"formula": "ZnCO3", "space_group": "R-3c", "share_of_atoms": 0.625, "formation_energy_eV_per_atom": -1.574, "structure_is_from": "the Materials Project"}, {"formula": "BaF2", "space_group": "Fm-3m", "share_of_atoms": 0.375, "formation_energy_eV_per_atom": -4.183, "structure_is_from": "the Materials Project"}], "energy_above_that_mixture_meV_per_atom": -21}, "measured": ["Measured at an unlisted temperature: a = 4.852 Å and c = 9.854 Å (Ali et al., Solid State Sciences, 2002; COD 1100122). The relaxed volume is 0.4% smaller. In the measured cell, the relaxed fractional coordinates put every atom within 0.02 Å of its measured place.", "Measured: volume 12.56 Å³/atom (diffraction)."], "notes_on_the_results": {"notes": ["Through its 6 O and 6 F, Ba shares faces with 2 Ba, edges with 6 Ba and 6 Zn, and corners with 6 C. Through its 3 O and 2 F, Zn shares edges with 6 Ba, and corners with 3 C. Through its 3 O, C shares corners with 6 Ba and 3 Zn.", "The formation energy is relative to bcc Ba, hcp Zn, graphite, O₂ molecules and F₂ molecules.", "The relaxed crystal is itself among the listed phases, one from the Materials Project, and the Materials Project or the COD lists a sample in its space group.", "No moments survive from a start with parallel spins.", "The band gap is direct, at Γ. The valence bands are as high at a point near k = (0.27, 0.07, 0.33), to within 0.01 eV. Here k is in the reciprocal axes of the conventional cell."]}, "run_times": {"relaxation_and_ground_state": ["r²SCAN single point, 2 runs (16 atoms): 12 s (75 k-points, spin-polarised) and 31 s (256 k-points) on 4 vCPUs (Intel Xeon).", "r²SCAN relaxation (16 atoms, 75 k-points, 5 steps): 22 s on 4 vCPUs (Intel Xeon).", "r²SCAN single point with band energies (16 atoms, 75 k-points, bands at 69 k-points): 6 s on 16 vCPUs (Intel Xeon).", "r²SCAN single point with band energies (16 atoms, 75 k-points, bands at 24 k-points): 10 s on 4 vCPUs (Intel Xeon).", "Together these used 6.6 vCPU-minutes."]}}